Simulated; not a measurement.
{"formula": "YSc2Al3", "space_group": "P4/mmm", "property": "relaxed structure and formation energy", "method": {"name": "r²SCAN", "program": "dft", "known_error": "On alloys and other crystals with few anions or none in our tests, it missed measured formation enthalpies by 0.05 eV per atom and volumes by 1.5% on average. Its competing phases and elements may have used any of our builds. Put on one zero, their energies agreed within 0.13 meV per atom in nine of ten, but about one magnetic run in fifty ended in another state."}, "notes": ["A learned potential took the relaxation's first steps, and DFT finished it. No distortion of lower symmetry was looked for, except any that an order of spins or orbitals brings, so the crystal may be unstable against one.", "The hull is built from a list of measured and predicted phases of these elements, in the same method. Most of those were relaxed by a learned potential and then loosely by DFT, which in a few left the potential's cell as it was.", "In our tests the cohesive energies of 22 transition metals missed by 0.4 eV per atom on average, and a compound carries its elements' errors in proportion.", "The states at the Fermi level are averaged over about 0.1 eV.", "A label such as Al1 counts that element's sites, in the structure's order.", "The formation energy is relative to hcp Y (ferromagnetic in r²SCAN, unlike the real metal; the moments lower that metal by about 40 meV per Y atom), hcp Sc (ferromagnetic in r²SCAN, unlike the real metal; the moments lower that metal by about 40 meV per Sc atom) and fcc Al.", "Our list of phases has no other structure of this formula, so none was compared."], "values": {"formation_energy_eV_per_atom": -0.455, "energy_above_hull_meV_per_atom": 27, "cohesive_energy_eV_per_atom": 4.28, "band_gap_eV": 0.0, "states_at_fermi_level_per_eV_per_atom": 0.38, "unenhanced_sommerfeld_coefficient_mJ_per_K2_per_mol_of_atoms": 0.89, "density_g_per_cm3": 3.5, "volume_Å3_per_atom": 20.53, "magnetic_order": "none", "dimensions_of_bonding": 3, "is_polar": false, "nearest_neighbours_Å": {"Sc–Al": 2.92, "Y–Al": 3.12}, "neighbours": {"Y": "8 Al at 3.12 Å, 4 Y at 3.45 Å and 2 Sc at 3.53 Å", "Sc": "8 Al (4 at 2.92 and 4 at 2.94 Å), 5 Sc (1 at 3.27 and 4 at 3.45 Å) and 1 Y at 3.53 Å", "Al1": "8 Sc at 2.94 Å and 2 Al at 3.23 Å", "Al2": "4 Sc at 2.92 Å, 4 Y at 3.12 Å and 1 Al at 3.23 Å"}, "lowest_mixture_of_other_formulas": [{"formula": "Y2ScAl3", "space_group": "P6_3/mmc", "share_of_atoms": 0.5, "formation_energy_eV_per_atom": -0.486, "structure_is_from": "our own calculations"}, {"formula": "ScAl", "space_group": "Pbam", "share_of_atoms": 0.5, "formation_energy_eV_per_atom": -0.479, "structure_is_from": "OQMD"}], "energy_above_that_mixture_meV_per_atom": 27}, "structure": {"cell": {"a": 3.453, "c": 10.332}, "sites": [["Y", "1a", 0, 0, 0], ["Sc", "2g", 0, 0, 0.342], ["Al", "1d", 0.5, 0.5, 0.5], ["Al", "2h", 0.5, 0.5, 0.1874]], "relaxed_in": "r²SCAN", "before_relaxation": {"source": "a calculated one from the Alexandria database", "space_group": "P4/mmm", "cell": {"a": 3.454, "c": 10.349}, "sites": [["Y", "1a", 0, 0, 0], ["Sc", "2g", 0, 0, 0.342], ["Al", "1d", 0.5, 0.5, 0.5], ["Al", "2h", 0.5, 0.5, 0.1868]]}}, "notes_on_the_results": {"notes": ["The relaxed crystal is itself among the listed phases, one from Alexandria.", "No lower state came from starting with parallel or opposed spins."]}, "run_times": {"relaxation_and_ground_state": ["The learned potential PET-MAD, first guess at the structure, which DFT may not use (6 atoms): 23 s on 4 vCPUs (AMD EPYC).", "r²SCAN single point, 11 runs: from 5 s (6 atoms, 256 k-points, light settings) to 21 s (12 atoms, 128 k-points, spin-polarised, light settings) on 4 vCPUs (AMD EPYC), summing to 2.0 min.", "r²SCAN relaxation (6 atoms, 324 k-points, 4 steps): 8 s on 4 vCPUs (AMD EPYC).", "r²SCAN single point with band energies (6 atoms, 384 k-points, bands at 196 k-points): 8 s on 4 vCPUs (AMD EPYC).", "Together these used 11 vCPU-minutes."]}}